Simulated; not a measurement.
{"formula": "CsGdZnSe3", "space_group": "Cmcm", "property": "refractive index and optical absorption", "method": {"name": "r²SCAN+rVV10 by independent particles, moved to HSE06's gap, without excitons, local fields, phonons or spin–orbit coupling", "program": "dft", "known_error": "We have no test on magnets, and in our tests on 54 other crystals with direct gaps over 1.2 eV, it missed the refractive index measured below the gap by 3% on average."}, "notes": ["In a magnet one shift for all transitions is crude, and those within an ion's own shell, which colour many such crystals, are missing. r²SCAN+rVV10 misplaces the f levels of Gd, so the transitions from or to them are unreliable.", "The onsets share the error of HSE06's gap. In our tests on 150 semiconductors to which it gave 1 to 4 eV, HSE06 missed the measured gap by 0.3 eV on average, and was up to about 1 eV too narrow in ionic ones.", "The remaining notes are on the crystal's structure and ground state.", "The gap in r²SCAN+rVV10 is typically 20 to 30% too narrow, by our tests.", "r²SCAN+rVV10 can choose the wrong magnetic order, or give one to a crystal that really has none."], "values": {"refractive_index_at_long_wavelengths": 2.31, "electronic_permittivity": 5.32, "refractive_index_at_589_nm": 2.44, "refractive_index_at_589_nm_by_polarisation": {"along a": 2.49, "along b": 2.34, "along c": 2.5}, "birefringence_at_long_wavelengths": 0.121, "birefringence_at_589_nm": 0.158, "abbe_number": 12, "onset_of_direct_absorption_at_1_per_μm_eV": 3.21, "onset_above_band_gap_eV": 0.17, "onset_of_direct_absorption_at_10_per_μm_eV": 3.49, "direct_absorption_at_589_nm_per_μm": 0, "efficiency_of_an_ideal_solar_cell_0.5_μm_thick_by_direct_absorption_percent": 2.7}, "structure": {"cell": {"a": 4.159, "b": 15.771, "c": 10.997}, "sites": [["Cs", "4c", 0, 0.2592, 0.25], ["Gd", "4a", 0, 0, 0], ["Zn", "4c", 0, 0.5407, 0.25], ["Se", "4c", 0, 0.9459, 0.25], ["Se", "8f", 0, 0.38, 0.5608]], "relaxed_in": "r²SCAN+rVV10", "starting_structure": "a measured one from the Crystallography Open Database"}, "ground_state": {"method": "r²SCAN+rVV10", "program": "dft", "energy_above_hull_meV_per_atom": 0, "magnetic_order": "antiferromagnetic"}, "notes_on_the_results": {"notes": ["Every transition is moved up by 0.49 eV, which makes the least direct gap 3.09 eV, as in HSE06. The band gap in HSE06 is 3.04 eV, and without phonons nothing is absorbed between the two.", "The transition across r²SCAN+rVV10's least direct gap is weak: its Kane energy 2|p|²/m is 0.18 eV, as a mean over polarisations (0.53 along a, 0.00 along b and 0.00 along c). The first transition at that point whose mean Kane energy is 1 eV or more lies 0.14 eV higher.", "Some polarisation reaches 1 per μm at 3.15 eV, and at 3.31 eV all of them do, a spread of 0.16 eV. By axis, it is first reached at 3.15 eV along a, 3.31 eV along b and 3.24 eV along c.", "Up to 10 eV, the mean ε₂, smoothed, has peaks of 6.7 at 4.6 eV, 7.4 at 5.4 eV and 7.6 at 6.6 eV.", "Sunlight (AM1.5G) offers 1.6 mA/cm² above the band gap of 3.04 eV, of which a film 500 nm thick on a mirror, with no reflection at its front, absorbs 1.1. With only the radiative loss of a perfect absorber with that gap, a film's efficiency would be 2.7%."]}, "run_times": {"this_property": ["HSE06 single point with band energies (24 atoms, 12 k-points, bands at 8 k-points, spin-polarised): 1.8 min on 32 vCPUs (AMD EPYC).", "PBEsol+U single point (24 atoms, 4 k-points, spin-polarised): 18 s on 4 vCPUs (AMD EPYC).", "HSE06 single point (24 atoms, 12 k-points, spin-polarised): 3.7 min on 32 vCPUs (AMD EPYC).", "r²SCAN+rVV10 single point with independent-particle optics, 2 runs (24 atoms, 72 k-points, spin-polarised): 2.1 min (1 k-point for the optics, 101 empty bands) and 94 min (174 empty bands) on 16 vCPUs (AMD EPYC).", "Together these used 28 vCPU-hours."]}}